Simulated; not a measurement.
{"formula": "Hf2ZrNi", "space_group": "P4/mmm", "property": "relaxed structure and formation energy", "method": {"name": "r²SCAN", "program": "dft", "known_error": "On alloys and other crystals with few anions or none in our tests, it missed measured formation enthalpies by 0.05 eV per atom and volumes by 1.5% on average. Its competing phases and elements may have used any of our builds. Put on one zero, their energies agreed within 0.13 meV per atom in nine of ten, but about one magnetic run in fifty ended in another state."}, "notes": ["A learned potential took the relaxation's first steps, and DFT finished it. No distortion of lower symmetry was looked for, except any that an order of spins or orbitals brings, so the crystal may be unstable against one.", "The values with spin–orbit coupling rest on a further run, with no atom moved. All the others leave it out.", "The hull is built from a list of measured and predicted phases of these elements, in the same method. Most of those were relaxed by a learned potential and then loosely by DFT, which in a few left the potential's cell as it was.", "In our tests the cohesive energies of 22 transition metals missed by 0.4 eV per atom on average, and a compound carries its elements' errors in proportion.", "The states at the Fermi level are averaged over about 0.1 eV.", "The formation energy is relative to hcp Hf, ω-Zr (lower in r²SCAN than its usual form) and ferromagnetic fcc Ni.", "Our list of phases has no other structure of this formula, so none was compared."], "values": {"formation_energy_eV_per_atom": -0.188, "energy_above_hull_meV_per_atom": 74, "cohesive_energy_eV_per_atom": 5.95, "band_gap_eV": 0.0, "states_at_fermi_level_per_eV_per_atom": 0.88, "unenhanced_sommerfeld_coefficient_mJ_per_K2_per_mol_of_atoms": 2.06, "density_g_per_cm3": 11.05, "volume_Å3_per_atom": 19.05, "magnetic_order": "none", "formation_energy_with_spin_orbit_eV_per_atom": -0.192, "band_gap_with_spin_orbit_eV": 0.0, "states_at_fermi_level_with_spin_orbit_per_eV_per_atom": 0.91, "dimensions_of_bonding": 3, "is_polar": false, "nearest_neighbours_Å": {"Hf–Ni": 2.75, "Hf–Zr": 3.13}, "neighbours": {"Hf": "4 Ni at 2.75 Å, 4 Zr at 3.13 Å and 5 Hf (1 at 3.15 and 4 at 3.19 Å)", "Zr": "8 Hf at 3.13 Å and 4 Zr at 3.19 Å [cuboctahedron]", "Ni": "8 Hf at 2.75 Å and 4 Ni at 3.19 Å"}, "shortest_distances_of_other_pairs_Å": {"Zr–Ni": 3.75}, "lowest_mixture_of_other_formulas": [{"formula": "HfNi", "space_group": "Cmcm", "share_of_atoms": 0.5, "formation_energy_eV_per_atom": -0.5, "structure_is_from": "the Materials Project"}, {"formula": "HfZr2", "space_group": "P6/mmm", "share_of_atoms": 0.375, "formation_energy_eV_per_atom": -0.03, "structure_is_from": "OQMD"}, {"formula": "Hf", "share_of_atoms": 0.125}], "energy_above_that_mixture_meV_per_atom": 74}, "structure": {"cell": {"a": 3.188, "c": 7.494}, "sites": [["Hf", "2g", 0, 0, 0.2898], ["Zr", "1c", 0.5, 0.5, 0], ["Ni", "1d", 0.5, 0.5, 0.5]], "relaxed_in": "r²SCAN", "before_relaxation": {"source": "a calculated one from the Alexandria database", "space_group": "P4/mmm", "cell": {"a": 3.2, "c": 7.518}, "sites": [["Hf", "2g", 0, 0, 0.289], ["Zr", "1c", 0.5, 0.5, 0], ["Ni", "1d", 0.5, 0.5, 0.5]]}}, "notes_on_the_results": {"notes": ["No lower state came from starting with parallel or opposed spins."]}, "run_times": {"relaxation_and_ground_state": ["The learned potential PET-OMat, first guess at the structure, which DFT may not use (4 atoms): 11 s on 4 vCPUs (AMD EPYC).", "r²SCAN single point, 11 runs: from 5 s (4 atoms, 147 k-points, spin-polarised) to 56 s (8 atoms, 243 k-points, spin-polarised, light settings) on 4 vCPUs (Intel Xeon), summing to 4.0 min.", "r²SCAN relaxation (4 atoms, 486 k-points, 5 steps): 10 s on 4 vCPUs (Intel Xeon).", "r²SCAN relaxation (4 atoms, 2,700 k-points, 5 steps): 30 s on 16 vCPUs (Intel Xeon).", "r²SCAN single point with band energies (4 atoms, 576 k-points, bands at 270 k-points): 16 s on 4 vCPUs (Intel Xeon).", "r²SCAN single point with density of states (4 atoms, 2,000 k-points): 18 s on 4 vCPUs (Intel Xeon).", "r²SCAN+SOC single point with density of states (4 atoms, 2,000 k-points): 18 s on 16 vCPUs (Intel Xeon).", "Together these used 32 vCPU-minutes."]}}